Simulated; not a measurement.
{"formula": "C8H6AgNO2", "space_group": "P2_1/c", "property": "effective masses", "method": {"name": "r²SCAN+rVV10 without spin–orbit coupling or phonons, as the bare bands' conductivity masses, averaged over each edge's carriers at 300 K", "program": "The DFT code and BoltzTraP2 26.3.1"}, "notes": ["A carrier's mass is the harmonic mean over directions.", "The distance to the next band is the least at one k-point, among the states within 0.1 eV of the edge.", "Values are capped at 50 mₑ. A heavier mass is only rough, and the interpolation's noise can make it far too light.", "Coordinates of k are in the reciprocal axes of the conventional cell.", "The remaining notes are on the crystal's structure and ground state.", "r²SCAN+rVV10 puts Cu's and Ag's filled d levels too high, so such a compound's gap is typically 0.6 to 1.1 eV too narrow, and can close."], "caution": "Some of these results are doubtful; see the notes after them.", "values": {"electron_mass_mₑ": 5.8, "electron_masses_by_direction_mₑ": {"along b": 3.7, "at 16° from [101]": 5.7, "at 6° from [10−1]": 14}, "electron_density_of_states_mass_mₑ": 7.3, "effective_density_of_conduction_states_at_300_K_per_cm3": 5e+20, "conduction_bottom_at": "near k = (0.51, 0, −0.4)", "distance_to_the_next_conduction_band_eV": 0.0, "hole_mass_mₑ": 7.5, "hole_masses_by_direction_mₑ": {"along b": 4.8, "along c": 5.6, "normal to the bc plane": "over 50"}, "hole_density_of_states_mass_mₑ": 7.2, "effective_density_of_valence_states_at_300_K_per_cm3": 4.9e+20, "valence_top_at": "zone-boundary point k = (0.5, 0, 0)", "distance_to_the_next_valence_band_eV": 0.0}, "structure": {"cell": {"a": 9.715, "b": 11.434, "c": 6.638, "beta": 109.11}, "sites": [["Ag", "4e", 0.2061, 0.1783, 0.0168], ["C", "4e", 0.1285, 0.5771, 0.418], ["C", "4e", 0.1435, 0.697, 0.4172], ["C", "4e", 0.2037, 0.5471, 0.9895], ["C", "4e", 0.2356, 0.08, 0.4969], ["C", "4e", 0.282, 0.7532, 0.0028], ["C", "4e", 0.3073, 0.6276, 0.0073], ["C", "4e", 0.3738, 0.5514, 0.5897], ["C", "4e", 0.3992, 0.6703, 0.5859], ["O", "4e", 0.1357, 0.146, 0.5246], ["O", "4e", 0.35, 0.1181, 0.4747], ["N", "4e", 0.241, 0.5042, 0.5051], ["H", "4e", 0.0231, 0.5368, 0.3447], ["H", "4e", 0.0478, 0.7504, 0.345], ["H", "4e", 0.093, 0.5718, 0.9763], ["H", "4e", 0.4183, 0.5998, 0.029], ["H", "4e", 0.4619, 0.4915, 0.6651], ["H", "4e", 0.5092, 0.7037, 0.6549]], "relaxed_in": "r²SCAN+rVV10", "starting_structure": "a measured one from the Crystallography Open Database"}, "ground_state": {"method": "r²SCAN+rVV10", "program": "dft", "energy_above_hull_meV_per_atom": 265, "magnetic_order": "none"}, "notes_on_the_results": {"notes": ["Holes, whose edge lies at the zone-boundary point k = (0.5, 0, 0): 4.80 mₑ along b, 5.60 along c and 81 normal to the bc plane, with a harmonic mean of 7.51. Their density-of-states mass, with all bands and valleys, is 7.22 mₑ. At the edge's own wavevector, the next band lies 0.06 eV lower. Among the states within 0.1 eV of the edge, that vertical distance falls to zero.", "The remaining notes are on the crystal's structure and ground state.", "Its volume ends 6% smaller than in the measured structure from which it began. The calculation leaves out thermal and zero-point expansion."], "on_the_method": {"known_error": "We have no test on bands as narrow as its electrons' and holes', whose masses depend strongly on the functional, and whose real carriers often hop as small polarons."}}, "run_times": {"this_property": ["r²SCAN+rVV10 single point with band energies, 6 runs (72 atoms, 12 k-points): from 9 s (bands at 2 k-points) to 2.1 min (bands at 320 k-points) on 16 vCPUs (AMD EPYC), summing to 6.3 min.", "BoltzTraP2, band interpolation and Boltzmann transport (72 atoms, 8 bands, 342 irreducible k-points): 5 s on 4 vCPUs (AMD EPYC).", "Together these used 1.7 vCPU-hours."]}}